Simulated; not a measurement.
{"formula": "La4MgTi3O12", "space_group": "P-1", "property": "magnetic ground state among collinear orders", "method": {"name": "r²SCAN+U (U = 1.4 eV on Ti)", "program": "dft", "known_error": "On oxides and halides with a U in our tests, it told rightly whether a magnet has a net moment or is an antiferromagnet in 158 of 184, missed measured ordered moments by 0.3 μB on average, and gave an order to 10 of 11 that really have none. Its competing phases and elements may have used one too. Put on one zero, their energies agreed within 0.13 meV per atom in nine of ten, but about one magnetic run in fifty ended in another state."}, "notes": ["The moments are spins alone, and a site's is that within a sphere whose radius is about 0.4 of its atom's shortest bond.", "A label such as Ti1 counts that element's sites, in the structure's order.", "A U can give moments to a compound with one d electron that really has none, as it does the metal SrVO₃, and VO₂, whose ions really pair."], "caution": "Some of these results are doubtful; see the notes after them.", "values": {"magnetic_order": "ferromagnetic", "kind_of_order_is_decided_in_this_method": false, "net_moment_μB_per_formula_unit": 2.0, "magnetisation_T": 0.094, "site_moments_μB": {"Ti1": 0.64, "Ti2": 0.05, "Ti3": 0.65}, "list_of_orders": [{"order": "parallel spins", "energy_meV_per_magnetic_atom": 0}, {"order": "spins opposed in none of the Ti1–Ti3 pairs at 3.96 Å, none at 3.98 Å and all of the Ti1–Ti1 pairs at 7.89 Å", "energy_meV_per_magnetic_atom": 0.6}, {"order": "spins opposed in all of the Ti1–Ti3 pairs at 3.96 Å, none at 3.98 Å and none of the Ti1–Ti1 pairs at 7.89 Å", "energy_meV_per_magnetic_atom": 2.0}, {"order": "spins opposed in all of the Ti1–Ti3 pairs at 3.96 Å, all at 3.98 Å and none of the Ti1–Ti1 pairs at 7.89 Å", "energy_meV_per_magnetic_atom": 10.8}]}, "structure": {"cell": {"a": 5.6, "b": 5.631, "c": 7.894, "alpha": 89.15, "beta": 90, "gamma": 89.62}, "sites": [["La", "2i", 0.0107, 0.4543, 0.2476], ["La", "2i", 0.496, 0.9628, 0.2489], ["Mg", "1a", 0, 0, 0], ["Ti", "1b", 0, 0, 0.5], ["Ti", "1e", 0.5, 0.5, 0], ["Ti", "1h", 0.5, 0.5, 0.5], ["O", "2i", 0.0812, 0.9836, 0.7463], ["O", "2i", 0.2243, 0.7058, 0.0419], ["O", "2i", 0.2115, 0.6989, 0.4575], ["O", "2i", 0.2952, 0.204, 0.4574], ["O", "2i", 0.2929, 0.2215, 0.0432], ["O", "2i", 0.4191, 0.4868, 0.7569]], "relaxed_in": "r²SCAN+U (U = 1.4 eV on Ti)", "starting_structure": "a calculated one from the Materials Project"}, "ground_state": {"method": "r²SCAN+U", "program": "dft", "energy_above_hull_meV_per_atom": 2}, "notes_on_the_results": {"notes": ["By their coarse meshes of k-points, the list's energies can be several meV off.", "Learned potentials relaxed some other structures of this formula and put them higher, and DFT didn't calculate them, so one may still be lower.", "The magnetic order is undecided, since the lowest states are too close to rank with confidence. One of them has opposed spins and no net moment, and the values are for another. The pairs that O bridges at over 140° are Ti–O–Ti at 3.96 Å (152°) and 3.98 Å (152°).", "This is the lowest state found from 14 collinear starts. The list's distances and energies, per magnetic atom, are from rougher runs with fewer k-points, on the structure relaxed from parallel spins. With the full k-points, and relaxed only where that promised a gain, the best other state lies 0.6 meV per magnetic atom higher. The gap depends on the order: in r²SCAN+U and on the same k-points, another state, with opposed spins and no net moment, has a gap that is 0.09 eV wider. In the rougher runs, an opposed order at +2.4 meV per magnetic atom has a gap in r²SCAN+U that is 0.18 eV wider than parallel spins'. The list leaves out further states, from +2.4 up. The atoms that count as magnetic here are 2/3 of the Ti.", "The electrons with a U may settle in several states, and this is the lowest that a search found in this cell."]}}